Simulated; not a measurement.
{"series": "The residual resistivity of metals with Al on sites of the host, about 12 for each 100 of all the crystal's sites", "what_changes": "the host", "about": "These values are gathered from the members' own records, and the series may have further members that aren't given here. A pair of members is compared in the methods that have both. The methods disagree on it if two put it in opposite orders, each by more than any stated margin, and it's otherwise too close to tell if one is within that margin. Signs are counted likewise. A percentage is null where the mean size is within the margin. Agreement between methods doesn't show that they're right.", "quantities": [{"quantity": "the residual resistivity, in µΩ·cm", "methods_and_checks": ["The Kubo–Greenwood formula on plane-wave DFT in VASP, with our own extrapolation from an added scattering rate η to none, in three random supercells of about 200 sites, with their atoms at rest after relaxations by a learned potential and then PBEsol. The cells' scatter leaves a value unsure by several per cent or more, in all the methods alike, so close members' order is unsure. We didn't calculate whether a crystal would hold so much disorder. We compared about 680 of our results with about 3 defects for each 100 sites, in PBEsol, with the dilute limit by another method and program, which they needn't match exactly. In hosts with ample carriers, about 530 defects with no spin gave a median of 0.99 times that limit, with four fifths between 0.78 and 1.22 times, and all between 0.3 and 2.5. Another 70 weak scatterers, whose limit is under 5 µΩ·cm, gave 0.8 to 2.3 times, and 34 that were run with spin 0.2 to 1.9. In semimetals and other hosts with few carriers, 46 gave 0.1 to 3.3 times. That leaves out the cases that we call unresolved and ten whose guests lay in another place, and no larger amount was compared. The functionals share these errors, so their spread is no bound on them. This method narrowly passed its lab check on crystals. r²SCAN (or PBEsol, for three with moments) was off by a factor of 1.32 on average, where our limit for passing is 1.35, against the measured residual resistivities of 21 crystals with 2 to 26% of vacancies or solutes. It gave 0.6 to 1.3 times the measured value, but 3.5 times for one nitride whose perfect crystal is unstable. It put in the right order all ten pairs that differ only in amount, and whose measured values differ by over 20%. None had interstitials or exchanged atoms, and none was of NiAl, TiN, Ru, Mo, Rh or Ir."], "members": [{"member": "Cu (fcc), with 12.0 for each 100 of all its sites", "r²SCAN": 9.3, "PBEsol": 8.8, "LDA": 8.7}, {"member": "Ir (fcc), with 12.0 for each 100 of all its sites", "note": "Spin–orbit coupling, which these values lack, raised the resistivity of a lone defect of their sort by 15% in our other runs.", "r²SCAN": 52.6, "PBEsol": 51.1, "LDA": 50.6}, {"member": "Mo (bcc), with 12.0 for each 100 of all its sites", "r²SCAN": 80.7, "PBEsol": 78.1, "LDA": 77.3}, {"member": "Rh (fcc), with 12.0 for each 100 of all its sites", "r²SCAN": 42.4, "PBEsol": 42.1, "LDA": 41.9}, {"member": "Ru (hcp), with 12.0 for each 100 of all its sites", "r²SCAN": 73.0, "PBEsol": 72.3, "LDA": 71.5}, {"member": "Ta (bcc), with 12.0 for each 100 of all its sites", "r²SCAN": 61.5, "PBEsol": 58.6, "LDA": 57.2}, {"member": "Ti (hcp), with 12.0 for each 100 of all its sites", "r²SCAN": 140.0, "PBEsol": 136.0, "LDA": 135.0}, {"member": "W (bcc), with 12.0 for each 100 of all its sites", "note": "Spin–orbit coupling, which these values lack, raised the resistivity of a lone defect of their sort by 46% in our other runs.", "r²SCAN": 122.0, "PBEsol": 108.0, "LDA": 100.0}], "agreement": {"margin": 2.0, "all methods": {"on_each_member's_sign": {"agree": 8, "disagree": 0}, "on_each_pair's_order": {"agree": 28, "disagree": 0}}, "PBEsol against r²SCAN": {"on_each_member's_sign": {"agree": 8, "disagree": 0}, "on_each_pair's_order": {"agree": 28, "disagree": 0}, "mean_difference": -3.31, "mean_absolute_difference_as_percent_of_the_mean_size": 4.6, "mean_absolute_difference_in_changes_between_members_as_percent_of_their_mean_size": 8.6}, "LDA against r²SCAN": {"on_each_member's_sign": {"agree": 8, "disagree": 0}, "on_each_pair's_order": {"agree": 28, "disagree": 0}, "mean_difference": -4.91, "mean_absolute_difference_as_percent_of_the_mean_size": 6.8, "mean_absolute_difference_in_changes_between_members_as_percent_of_their_mean_size": 12.9}}}]}